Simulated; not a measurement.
{"formula": "Hf4Co5Zn", "space_group": "P4/mmm", "property": "magnetocrystalline anisotropy and orbital moments", "method": {"name": "r²SCAN with spin–orbit coupling, in the projected form, by second variation, summed by tetrahedra", "program": "dft", "known_error": "On 20 ferromagnetic metals in our tests, given their measured structures and orders, it had the measured easy direction for 16 and the anisotropy constant within a factor of two for 10, but another order can reverse its sign. r²SCAN has no unique form for spins that can tilt. On 60 random magnets with small cells, in the DFT code but with smearing, older PAW data and coarser k-meshes, the spin–orbit part in its multicollinear form, which we trust less, differed from the projected form's by a median of 21%, and had the other sign for 6. In the projected form, second variation came within 10% of self-consistent runs for 56 of the 58 of those that had both."}, "notes": ["The anisotropy field is 2K/M, the magnetic hardness is √(K/μ₀M²), and the bound on the energy product is for a coercivity as large as that field.", "With so heavy an element, second variation can be a third off a self-consistent result.", "The anisotropy is for 0 K, and includes the dipolar energy. We haven't tested the orbital moments against measurements.", "The remaining notes are on the crystal's structure and ground state.", "r²SCAN puts the magnetic metals Cr, Fe and Co too low in energy beside many of their compounds, so one that has been made can seem unstable, most of all where that element is among its competing phases.", "r²SCAN can give a metal moments that are too large, or that the real one lacks, and can choose the wrong order."], "caution": "The crystal's structure or ground state is in some doubt; see the notes after the results.", "values": {"anisotropy_constant_MJ_per_m3": 2.34, "anisotropy_energy_meV_per_magnetic_atom": 0.44, "easy_axis": "c", "direction_is_clear_of_the_k_point_error": true, "anisotropy_field_T": 27, "magnetic_hardness_parameter": 7.73, "bound_on_the_energy_product_kJ_per_m3": 10, "spin_magnetisation_T": 0.22, "orbital_moments_μB": {"spins along c": {"Hf1": -0.012, "Hf2": -0.016, "Co1": 0.069, "Co2": 0.065, "Co3": 0.061}, "spins along a": {"Hf1": -0.015, "Hf2": -0.008, "Co1": 0.068, "Co2": 0.063, "Co3": 0.055}}}, "structure": {"cell": {"a": 3.147, "c": 15.213}, "sites": [["Hf", "2g", 0, 0, 0.1049], ["Hf", "2g", 0, 0, 0.3142], ["Co", "1c", 0.5, 0.5, 0], ["Co", "2h", 0.5, 0.5, 0.2094], ["Co", "2h", 0.5, 0.5, 0.4129], ["Zn", "1b", 0, 0, 0.5]], "relaxed_in": "r²SCAN", "starting_structure": "a calculated one from the Alexandria database"}, "ground_state": {"method": "r²SCAN", "program": "dft", "energy_above_hull_meV_per_atom": 17, "magnetic_order": "ferrimagnetic", "kind_of_order_is_decided_in_this_method": false}, "notes_on_the_results": {"notes": ["In the calculated order, spins are opposed in all of the Co3–Co3 pairs at 2.65 Å and in half of the Co2–Co3 pairs at 3.10 Å. An element's sites are numbered as they come in the structure. The real crystal's pattern can be another.", "Spin–orbit coupling is added to the collinear state by second variation. In r²SCAN the spin moments within atomic spheres are Hf1 −0.19; Hf2 0.04 and −0.20; Co1 1.45; Co2 1.43 and 1.40; Co3 ±1.29 μB.", "The easy axis is c. Spins at right angles to it, along a, cost 0.44 meV per magnetic atom more, so K = 2.34 MJ/m³, to within about 0.24 from the k-points and how they are summed.", "In meV per magnetic atom, the energy along a less that along c is made of +0.358 from spin–orbit coupling in second variation with smearing, +0.091 from removing the smearing and −0.009 from the dipolar fields between the atoms (without a sample's shape). Half the change in each element's spin–orbit energy is Hf +0.292, Co +0.024, Zn +0.001. That splits what two elements cause together equally between them, and would add up to the first part if second order were exact.", "Orbital moments are means over a site's atoms, projected on orthogonalised (Löwdin) atomic orbitals, in second variation, and positive where parallel to the atom's spin.", "The dipolar part is summed over the spin density of the run without spin–orbit coupling. It leaves out each atom's field on itself, taking an atom to be all the points that lie nearest to it.", "In its projected form, r²SCAN sees the spin density only along the direction that is being tested, so a tilt of the spins away from that direction has no exchange field.", "The finest k-mesh has 7,776 points. The directions' energies are summed on it by tetrahedra, which have no smearing but converge more slowly with the k-mesh. The density, the spin and orbital moments and the elements' shares have a Gaussian smearing of 0.1 eV. The PAW data and the cutoff, of 561 eV, are the defaults of the DFT code.", "The remaining notes are on the crystal's structure and ground state.", "The magnetic order is undecided, since the lowest states are too close to rank with confidence."]}, "run_times": {"this_property": ["r²SCAN single point (10 atoms, 288 k-points, spin-polarised): 33 s on 8 vCPUs (Intel Xeon).", "NumPy and SciPy, dipolar sum over the spin density: 5 s on 8 vCPUs (Intel Xeon).", "r²SCAN single point with force-theorem magnetic anisotropy, continued from the converged state, 2 runs (10 atoms, 288 k-points, spin-polarised): 4.7 min (2,304-point k-mesh for the non-self-consistent bands) and 12 min (7,776-point k-mesh for the non-self-consistent bands) on 8 vCPUs (Intel Xeon).", "Together these used 2.3 vCPU-hours."]}}